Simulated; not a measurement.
{"formula": "YPdBi", "space_group": "F-43m", "property": "piezoelectric response", "method": {"name": "r²SCAN, from the Berry phases and stresses of strained cells, the Born charges and the vibrations at Γ, at 0 K", "program": "dft", "known_error": "In our tests of r²SCAN on three crystals like wurtzite, d₃₃ was 2 to 20% from the measured one, and a soft crystal's coefficients, or those whose electrons' and atoms' parts largely cancel, can be much further off."}, "notes": ["The coefficients are the independent ones of one domain, in Voigt's notation, with x along a and y in the plane of a and b. e is for a held strain, and d for a free crystal.", "The values leave out spin–orbit coupling.", "The remaining notes are on the crystal's structure and ground state.", "The ground state's two gaps alone don't show whether spin–orbit coupling has inverted the bands.", "Without spin–orbit coupling, the gap in r²SCAN of a compound of Pb, Bi or Po can be far wider than the real one, as it is in PbTe and Bi₂Te₃.", "With spin–orbit coupling a gap in r²SCAN is usually too narrow, unless the bands are inverted, so it needn't be nearer the real one than the gap without."], "caution": "Some of these results are doubtful; see the notes after them.", "structure": {"cell": {"a": 6.686}, "sites": [["Y", "4a", 0, 0, 0], ["Pd", "4c", 0.25, 0.25, 0.25], ["Bi", "4b", 0.5, 0.5, 0.5]], "relaxed_in": "r²SCAN", "starting_structure": "a calculated one from the Materials Project"}, "values": {"largest_longitudinal_e_C_per_m2": null, "largest_longitudinal_d_pC_per_N": null, "largest_shear_d_pC_per_N": null, "size_of_hydrostatic_d_pC_per_N": null, "largest_longitudinal_g_mV_m_per_N": null, "largest_thickness_coupling_k2_percent": null, "largest_shear_thickness_coupling_k2_percent": null, "largest_clamped_film_e31f_C_per_m2": null, "largest_harvesting_figure_GPa": null, "e_C_per_m2": null, "d_pC_per_N": null}, "ground_state": {"method": "r²SCAN", "program": "dft", "energy_above_hull_meV_per_atom": 0, "magnetic_order": "none"}, "notes_on_the_results": {"notes": ["The numbers that follow are only as calculated, and are too unsure to count as results. In r²SCAN the least direct gap is only 0.18 eV, which is too small for us to rely on the response to a field.", "Piezoelectric stress coefficient: e₁₄ = 0.38 C/m². Strain coefficient, for a free crystal, as calculated but too unsure to count: d₁₄ = 8.8 pC/N.", "Elastic constants, with the atoms free and no field: C₁₁ = 139, C₁₂ = 60.5 and C₄₄ = 44.0 GPa.", "The longitudinal e is largest in size along [111], at +0.44 C/m². Of that, +0.09 comes from the electrons with the atoms held, and +0.35 from the atoms' shifts, to which the vibration at 158 cm⁻¹ (70% Y and 26% Pd, by kinetic energy) gives +0.34.", "A plate's most nearly longitudinal thickness vibration has a coupling k² of up to 0.6%, with the plate's normal along [111]. Along it, the static permittivity with the cell held is 25.3, and the stiffness against stretching is 145 GPa. A shear thickness vibration's k² is up to 1.5%, with the normal along [110]. Its motion is along (x, y, z) = (0.00, 0.00, 1.00), with an e of 0.38 C/m² in size and a stiffness at zero field of 44.0 GPa. The static permittivity along that normal is 25.3.", "In a film that its substrate holds in the plane, the transverse coefficient e₃₁,f, which is the charge on its faces for a stretch in the plane, is up to 0.43 C/m² in size, with the film's normal along (x, y, z) = (0.46, 0.46, 0.76). With that normal, e₃₁,f is −0.43 C/m² for a stretch along (x, y, z) = (0.71, −0.71, 0.00), against −0.22 for one across that. Of the −0.43, −0.09 comes from the electrons with the atoms held, and −0.34 from the atoms' shifts, to which the vibration at 158 cm⁻¹ (70% Y and 26% Pd, by kinetic energy) gives −0.32. The harvesting figure e₃₁,f²/ε is up to 0.8 GPa, with the normal along (x, y, z) = (0.46, 0.46, 0.76), where the film's relative permittivity is 25.5.", "In size, the largest longitudinal d is 5.1 pC/N, along [111]. The largest voltage coefficient g of a plate with electrodes on its faces, which is d over the free crystal's permittivity, both along its normal, is 22.2 mV m/N, along [111]. The largest shear coefficient of any cut is 8.8 pC/N in size, with the field along [001], and the shear in the plane normal to the field. The crystal isn't polar, so an equal pressure on all sides gives no polarisation."]}, "run_times": {"this_property": ["r²SCAN DFPT Γ-point phonons, permittivity and Born charges with their ground state (3 atoms, 8×8×8 k-mesh, 13×13×13 k-mesh for the density and further k-points of its own for the field's response): 44 s on 4 vCPUs (AMD EPYC).", "r²SCAN single point with Berry-phase polarisation, 3 runs (3 atoms, 10×10×10 k-mesh): 13 to 33 s each on 4 vCPUs (AMD EPYC), summing to 73 s.", "Together these used 7.8 vCPU-minutes."]}}